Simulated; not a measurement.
{"formula": "YAg6Al6", "space_group": "Immm", "property": "Bader charges", "method": {"name": "r²SCAN, with Bader's analysis of the density", "program": "our DFT code", "known_error": "In our tests on over 100 crystals, our DFT code's and VASP's mean charges of an element differed by 0.01 e in the median, and by about 0.3 e at most, in perchlorates, where our DFT code's match a calculation with all the electrons."}, "notes": ["Sites are numbered by element in the order of the structure's list, and are given only where an element's atoms differ by 0.05 e or more.", "A Bader charge is not an oxidation state: in a salt it's usually smaller, and in an alloy it also counts how the atoms share the space.", "Our own script averages the atoms' charges, and gives any maximum of the density on a bond between two like atoms of a non-metal or metalloid to those atoms.", "Electrons between the atoms, as in an electride, count as an atom's unless the density has a maximum there."], "caution": "The crystal's structure or ground state is in some doubt; see the notes after the results.", "structure": {"cell": {"a": 5.482, "b": 9.012, "c": 9.29}, "sites": [["Y", "2a", 0, 0, 0], ["Ag", "4h", 0, 0.295, 0.5], ["Ag", "8k", 0.25, 0.25, 0.25], ["Al", "4g", 0, 0.3515, 0], ["Al", "4i", 0, 0, 0.3549], ["Al", "4j", 0.5, 0, 0.2205]], "relaxed_in": "r²SCAN", "starting_structure": "a guess, made by putting other elements into another crystal's structure, and relaxing or resizing it with learned potentials"}, "values": {"mean_charges_e": {"Y": 1.64, "Ag": -0.9, "Al": 0.63}, "charges_of_unlike_sites_e": {"Ag1": -0.65, "Ag2": -1.03, "Al1": 0.36, "Al2": 0.54, "Al3": 0.98}, "mean_basin_volumes_Å3": {"Y": 17.0, "Ag": 20.9, "Al": 14.5}}, "ground_state": {"method": "r²SCAN", "program": "our DFT code", "energy_above_hull_meV_per_atom": 23, "magnetic_order": "none"}, "notes_on_the_results": {"notes": ["The remaining notes are on the crystal's structure and ground state.", "Another structure of this formula, one from Alexandria in space group Immm too but with its atoms arranged differently, lies 14 meV per atom below the crystal."]}, "run_times": {"this_property": ["Our DFT code, r²SCAN single point with Bader charges (13 atoms, 384 k-points): 16 s on 16 vCPUs (Intel Xeon)."]}}